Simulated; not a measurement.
{"formula": "Sr5Se7", "space_group": "P-1", "property": "infrared spectrum", "method": {"name": "r²SCAN+rVV10, from the harmonic vibrations at Γ and the Born charges, with the response to a field in r²SCAN", "program": "dft", "known_error": "In our tests of r²SCAN on 200 measured infrared and Raman lines of 41 crystals, half of the frequencies were within 1.6% and nine in ten within 7%, soft ones worst, but no intensity was compared with a measurement."}, "notes": ["By symmetry, the optical modes are 15Ag, seen in Raman spectra alone; and 18Au, seen in infrared spectra alone.", "Only a few kinds of bond are examined in naming a mode's motion, so it may also stretch others.", "The lines are at their harmonic, transverse frequencies. Stability away from Γ wasn't calculated. Intensities are areas, averaged over directions and for a mole of the formula as it's written. A relative one has the largest as 100, and is null where symmetry forbids the line. Only the main shares of the kinetic energy are given.", "The remaining notes are on the crystal's structure and ground state.", "The gap in r²SCAN+rVV10 is typically 20 to 30% too narrow, by our tests."], "caution": "Some of these results are doubtful; see the notes after them.", "structure": {"cell": {"a": 4.536, "b": 8.583, "c": 10.202, "alpha": 84.48, "beta": 76.47, "gamma": 77.69}, "sites": [["Sr", "1a", 0, 0, 0], ["Sr", "2i", 0.0318, 0.2476, 0.5854], ["Sr", "2i", 0.3081, 0.5711, 0.8193], ["Se", "1h", 0.5, 0.5, 0.5], ["Se", "2i", 0.1223, 0.6612, 0.125], ["Se", "2i", 0.3299, 0.1635, 0.1624], ["Se", "2i", 0.3999, 0.0128, 0.3681]], "relaxed_in": "r²SCAN+rVV10", "starting_structure": "a calculated one from the Alexandria database"}, "values": {"infrared_active_lines": 18, "strongest_line_cm-1": 167, "its_intensity_km_per_mol": 284, "total_intensity_km_per_mol": 1898, "highest_polar_longitudinal_frequency_cm-1": 257, "lines": [{"frequency_cm-1": 24, "symmetry": "Au", "relative_intensity": 7, "raman_active": false, "kinetic_energy": "Se 53%, Sr 47%"}, {"frequency_cm-1": 44, "symmetry": "Au", "relative_intensity": 1, "raman_active": false, "kinetic_energy": "Sr 56%, Se 44%"}, {"frequency_cm-1": 57, "symmetry": "Au", "relative_intensity": 13, "raman_active": false, "kinetic_energy": "Se 61%, Sr 39%"}, {"frequency_cm-1": 58, "symmetry": "Ag", "relative_intensity": null, "raman_active": true, "kinetic_energy": "Se 60%, Sr 40%"}, {"frequency_cm-1": 64, "symmetry": "Ag", "relative_intensity": null, "raman_active": true, "kinetic_energy": "Sr 58%, Se 42%"}, {"frequency_cm-1": 70, "symmetry": "Ag", "relative_intensity": null, "raman_active": true, "kinetic_energy": "Se 82%, Sr 18%", "motion": "shifts Se₂ groups"}, {"frequency_cm-1": 73, "symmetry": "Au", "relative_intensity": 7, "raman_active": false, "kinetic_energy": "Se 61%, Sr 39%"}, {"frequency_cm-1": 77, "symmetry": "Ag", "relative_intensity": null, "raman_active": true, "kinetic_energy": "Sr 72%, Se 28%"}, {"frequency_cm-1": 85, "symmetry": "Au", "relative_intensity": 8, "raman_active": false, "kinetic_energy": "Se 52%, Sr 48%"}, {"frequency_cm-1": 89, "symmetry": "Ag", "relative_intensity": null, "raman_active": true, "kinetic_energy": "Se 71%, Sr 29%"}, {"frequency_cm-1": 91, "symmetry": "Au", "relative_intensity": 0, "raman_active": false, "kinetic_energy": "Se 80%, Sr 20%"}, {"frequency_cm-1": 94, "symmetry": "Au", "relative_intensity": 3, "raman_active": false, "kinetic_energy": "Sr 64%, Se 36%"}, {"frequency_cm-1": 103, "symmetry": "Au", "relative_intensity": 59, "raman_active": false, "kinetic_energy": "Se 57%, Sr 43%"}, {"frequency_cm-1": 109, "symmetry": "Au", "relative_intensity": 59, "raman_active": false, "kinetic_energy": "Se 75%, Sr 25%"}, {"frequency_cm-1": 109, "symmetry": "Ag", "relative_intensity": null, "raman_active": true, "kinetic_energy": "Se 81%, Sr 19%"}, {"frequency_cm-1": 113, "symmetry": "Ag", "relative_intensity": null, "raman_active": true, "kinetic_energy": "Sr 73%, Se 27%"}, {"frequency_cm-1": 117, "symmetry": "Au", "relative_intensity": 29, "raman_active": false, "kinetic_energy": "Se 60%, Sr 40%"}, {"frequency_cm-1": 117, "symmetry": "Ag", "relative_intensity": null, "raman_active": true, "kinetic_energy": "Se 60%, Sr 40%"}, {"frequency_cm-1": 124, "symmetry": "Ag", "relative_intensity": null, "raman_active": true, "kinetic_energy": "Se 76%, Sr 24%"}, {"frequency_cm-1": 130, "symmetry": "Au", "relative_intensity": 19, "raman_active": false, "kinetic_energy": "Se 59%, Sr 41%"}, {"frequency_cm-1": 138, "symmetry": "Ag", "relative_intensity": null, "raman_active": true, "kinetic_energy": "Se 68%, Sr 32%"}, {"frequency_cm-1": 141, "symmetry": "Ag", "relative_intensity": null, "raman_active": true, "kinetic_energy": "Sr 50%, Se 50%"}, {"frequency_cm-1": 142, "symmetry": "Au", "relative_intensity": 89, "raman_active": false, "kinetic_energy": "Se 64%, Sr 36%"}, {"frequency_cm-1": 147, "symmetry": "Au", "relative_intensity": 97, "raman_active": false, "kinetic_energy": "Se 55%, Sr 45%"}, {"frequency_cm-1": 157, "symmetry": "Ag", "relative_intensity": null, "raman_active": true, "kinetic_energy": "Se 55%, Sr 45%"}, {"frequency_cm-1": 158, "symmetry": "Au", "relative_intensity": 33, "raman_active": false, "kinetic_energy": "Sr 73%, Se 27%"}, {"frequency_cm-1": 162, "symmetry": "Ag", "relative_intensity": null, "raman_active": true, "kinetic_energy": "Se 61%, Sr 39%"}, {"frequency_cm-1": 162, "symmetry": "Au", "relative_intensity": 88, "raman_active": false, "kinetic_energy": "Se 60%, Sr 40%"}, {"frequency_cm-1": 166, "symmetry": "Ag", "relative_intensity": null, "raman_active": true, "kinetic_energy": "Sr 61%, Se 39%"}, {"frequency_cm-1": 167, "symmetry": "Au", "relative_intensity": 100, "raman_active": false, "kinetic_energy": "Sr 58%, Se 42%"}, {"frequency_cm-1": 171, "symmetry": "Au", "relative_intensity": 44, "raman_active": false, "kinetic_energy": "Sr 54%, Se 46%"}, {"frequency_cm-1": 250, "symmetry": "Ag", "relative_intensity": null, "raman_active": true, "kinetic_energy": "Se 99%", "motion": "stretches Se–Se"}, {"frequency_cm-1": 255, "symmetry": "Au", "relative_intensity": 11, "raman_active": false, "kinetic_energy": "Se 100%", "motion": "stretches Se–Se"}]}, "ground_state": {"method": "r²SCAN+rVV10", "program": "dft", "energy_above_hull_meV_per_atom": 121, "magnetic_order": "none"}, "notes_on_the_results": {"notes": ["The second strongest line, at 147 cm⁻¹, is 97% as strong as the strongest, so a small error could make them change places.", "The Born charges, as means over directions and each element's atoms, are 2.39 for Sr and −1.71 for Se. A line's dipole needn't follow from the mean Born charges, since their principal values run from −2.95 to 0.09 for Se."]}, "run_times": {"this_property": ["r²SCAN+rVV10 finite-difference Γ-point phonons with their ground state (12 atoms, 48 k-points): 3.1 min on 16 vCPUs (Intel Xeon).", "r²SCAN DFPT permittivity and Born charges with their ground state (12 atoms, 48 k-points, further k-points of its own for the field's response): 2.3 min on 16 vCPUs (Intel Xeon).", "Together these used 87 vCPU-minutes."]}}